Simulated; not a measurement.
{"formula": "MnTi2GeO6", "space_group": "R3", "property": "effective masses", "method": {"name": "r²SCAN+U without spin–orbit coupling or phonons, as the bare bands' conductivity masses, averaged over each edge's carriers at 300 K", "program": "The DFT code and BoltzTraP2 26.3.1"}, "notes": ["A carrier's mass is the harmonic mean over directions.", "The distance to the next band is the least at one k-point, among the states within 0.1 eV of the edge.", "The masses are averaged over magnetic domains.", "The moments are held in their order, which a real crystal may have lost at 300 K. Another order, even of nearly the same energy, can halve or double a heavy mass.", "These masses can depend strongly on the U, and with the same U two codes differed by a quarter in one of our tests. Real carriers in such a crystal may hop as small polarons, which are left out.", "The remaining notes are on the crystal's structure and ground state.", "In our tests on oxides, the gap in r²SCAN with a U missed measured ones by 0.5 eV on average, and was about as often too wide as too narrow.", "r²SCAN+U can choose the wrong magnetic order, or give one to a crystal that really has none."], "caution": "Some of these results are doubtful; see the notes after them.", "values": {"electron_mass_mₑ": 8.0, "electron_masses_by_direction_mₑ": {"in the ab plane": 7.1, "along c": 11}, "electron_density_of_states_mass_mₑ": 19, "effective_density_of_conduction_states_at_300_K_per_cm3": 2.2e+21, "distance_to_the_next_conduction_band_of_its_spin_eV": 0.01, "hole_mass_mₑ": 2.1, "hole_masses_by_direction_mₑ": {"in the ab plane": 2.7, "along c": 1.4}, "hole_density_of_states_mass_mₑ": 2.4, "effective_density_of_valence_states_at_300_K_per_cm3": 9.6e+19, "distance_to_the_next_valence_band_of_its_spin_eV": 0.36}, "structure": {"cell": {"a": 5.102, "c": 15.577}, "sites": [["Mn", "3a", 0, 0, 0], ["Ti", "3a", 0, 0, 0.2087], ["Ti", "3a", 0, 0, 0.5208], ["Ge", "3a", 0, 0, 0.7392], ["O", "9b", 0.0104, 0.3666, 0.7883], ["O", "9b", 0.0209, 0.6817, 0.2606]], "relaxed_in": "r²SCAN+U (U = 1.7 eV on Mn and 1.4 eV on Ti)", "starting_structure": "a calculated one, made by putting other elements into a structure from the Materials Project or the Crystallography Open Database and relaxing it with the learned potential PET-OMat"}, "ground_state": {"method": "r²SCAN+U", "program": "dft", "energy_above_hull_meV_per_atom": 142, "magnetic_order": "antiferromagnetic"}, "notes_on_the_results": {"notes": ["The magnetic cell is twice as large as the crystal's primitive cell. That folds the bands, so the next band can be the same one, brought from another wavevector."], "on_the_method": {"known_error": "We have no test on magnets or on bands as narrow as its electrons', whose masses depend strongly on the functional and the U, and whose real carriers often hop as small polarons."}}, "run_times": {"this_property": ["r²SCAN+U single point with band energies, 6 runs (20 atoms, 200 k-points, spin-polarised): from 27 s (bands at 1 k-point) to 1.9 min (bands at 320 k-points) on 16 vCPUs (AMD EPYC), summing to 6.8 min.", "BoltzTraP2, band interpolation and Boltzmann transport (20 atoms, 16 bands, 634 irreducible k-points): 16 s on 4 vCPUs (AMD EPYC).", "Together these used 1.8 vCPU-hours."]}}